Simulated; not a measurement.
{"formula": "Ca3(AsO4)2", "space_group": "R-3m", "property": "band gap", "method": {"name": "HSE06, without phonons or spin–orbit coupling, but for the values that name the coupling", "program": "dft"}, "structure": {"cell": {"a": 5.479, "c": 18.813}, "sites": [["Ca", "3a", 0, 0, 0], ["Ca", "6c", 0, 0, 0.1986], ["As", "6c", 0, 0, 0.4044], ["O", "6c", 0, 0, 0.3158], ["O", "18h", 0.1649, 0.8351, 0.1003]], "relaxed_in": "r²SCAN", "starting_structure": "a guess, made by putting other elements into another crystal's structure, and relaxing or resizing it with learned potentials"}, "values": {"band_gap_eV": 6.14, "gap_type": "direct", "valence_top_at": "Γ", "conduction_bottom_at": "Γ", "least_direct_gap_eV": 6.14, "band_gap_with_spin_orbit_eV": 6.14}, "ground_state": {"method": "r²SCAN", "program": "dft", "energy_above_hull_meV_per_atom": 24, "band_gap_eV": 5.03, "magnetic_order": "none"}, "notes_on_the_results": {"notes": ["Spin–orbit coupling doesn't change the gap in r²SCAN on this structure, and so is taken not to change HSE06's.", "The remaining notes are on the crystal's structure and ground state.", "The crystal lies 24 meV per atom above another structure of this formula, one from the Materials Project in space group R3."], "on_the_method": {"known_error": "In our tests on 19 crystals other than halides to which it gave over 6 eV, HSE06 missed the measured gap, mostly an edge of absorption, by 0.65 eV on average, and was usually too narrow."}}, "run_times": {"this_property": ["HSE06 single point with band energies (13 atoms, 36 k-points, bands at 2 k-points): 12 s on 16 vCPUs (AMD EPYC).", "r²SCAN+SOC single point with band energies (13 atoms, 108 k-points, with a search for the band edges over many further k-points): 9 s on 16 vCPUs (AMD EPYC).", "Together these used 5.6 vCPU-minutes.", "Of these, the runs added for a study of the band edges with spin–orbit coupling (methods run: r²SCAN+SOC) used 2.4 vCPU-minutes.", "A calculation may also rest on runs that weren't added for it."]}}